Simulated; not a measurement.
{"formula": "CuSeO3", "space_group": "Pbca", "property": "altermagnetism and spin splitting", "method": {"name": "r²SCAN+U (U = 3 eV on Cu)", "program": "dft", "known_error": "Its classing of a given order agreed with a second analysis for all 137 antiferromagnets in our tests, so it is as sure as the calculated order and structure."}, "notes": ["In the calculated order, spins are opposed in all of the Cu–Cu pairs at 3.10 Å and in none at 3.84 Å. The real crystal's pattern can be another.", "The remaining notes are on the crystal's structure and ground state.", "In our tests on ten oxides and oxychlorides of divalent Cu, the gap in r²SCAN with a U missed measured ones by 0.4 eV on average, and was from 1.0 too narrow to 0.4 too wide.", "r²SCAN+U can choose the wrong magnetic order, or give one to a crystal that really has none."], "values": {"is_altermagnet": false, "largest_spin_moment_within_a_sphere_μB": 0.72, "best_other_order_less_best_altermagnet_meV_per_magnetic_atom": -7.4}, "measured": ["Measured on SeCuO3 (monoclinic, P21/c): ordered moment 0.73 μB (for Cu, 1.5 K, neutron diffraction).", "Measured on CuSeO3 (P21/c): ordered moment 0.73 μB (for Cu, the larger of two copper sites' moments, at 1.5 K, by neutron diffraction, on a powder and a single crystal).", "Measured on SeCuO3 (monoclinic, P21/c): ordered moment 0.46 μB (for Cu, 1.5 K, neutron diffraction)."], "structure": {"cell": {"a": 5.962, "b": 12.259, "c": 7.053}, "sites": [["Cu", "8c", 0.1501, 0.0929, 0.078], ["Se", "8c", 0.1098, 0.1455, 0.5511], ["O", "8c", 0.0273, 0.5915, 0.1439], ["O", "8c", 0.1452, 0.5692, 0.5415], ["O", "8c", 0.2034, 0.2357, 0.9592]], "relaxed_in": "r²SCAN+U (U = 3 eV on Cu)", "starting_structure": "a calculated one from the Materials Project"}, "ground_state": {"method": "r²SCAN+U", "program": "dft", "energy_above_hull_meV_per_atom": 0, "magnetic_order": "antiferromagnetic"}, "notes_on_the_results": {"notes": ["It isn't an altermagnet, since an inversion takes one spin's atoms to the other's, which makes the two spins' bands the same at every k-point. Of the orders that were searched, the best altermagnet lies 7.4 meV per Cu higher. That compares the best order of each sort on the structure and k-points of the search's rougher runs, and so leaves out what each gains by relaxing."]}}